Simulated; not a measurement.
{"formula": "Pt2Cu3Zn4", "space_group": "C2/m", "property": "electric field gradients and quadrupole couplings", "method": {"name": "r²SCAN", "program": "dft", "known_error": "These runs use's own PAW data, which differ from the ground state's."}, "notes": ["The gradients are for atoms at rest. Vzz is the tensor's principal value of largest size. A coupling is the size of eQVzz/h, for the isotope's tabulated quadrupole moment Q (Stone, IAEA, INDC(NDS)-0833, 2021). A site's number counts its element's sites in the structure's order.", "Spin–orbit coupling is left out, which can move the gradients at and beside Pt. In our tests it moved some heavy elements' by next to nothing, and Bi's in Bi₂Se₃ by over half.", "We haven't compared a gradient at Pt with measurement, so the known error doesn't cover it."], "caution": "Some of these results are doubtful; see the notes after them.", "structure": {"cell": {"a": 8.108, "b": 3.831, "c": 7.926, "beta": 105.11}, "sites": [["Pt", "4i", 0.3329, 0, 0.7799], ["Cu", "2a", 0, 0, 0], ["Cu", "4i", 0.3363, 0, 0.4416], ["Zn", "4i", 0.0085, 0, 0.3402], ["Zn", "4i", 0.3346, 0, 0.1125]], "relaxed_in": "r²SCAN", "starting_structure": "a calculated one from the Alexandria database"}, "values": {"sites": {"Pt": {"Vzz_1e21_V_per_m2": 6.51, "asymmetry": 0.54, "Vzz_axis": "at 36° to its shortest bond (to Zn)"}, "Cu1": {"Vzz_1e21_V_per_m2": 4.52, "asymmetry": 0.1, "isotope": "63Cu", "quadrupole_coupling_size_MHz": 24.1, "highest_NQR_line_MHz": 12.1}, "Cu2": {"Vzz_1e21_V_per_m2": -2.0, "asymmetry": 0.99, "isotope": "63Cu", "quadrupole_coupling_size_MHz": 10.7, "highest_NQR_line_MHz": 6.15}, "Zn1": {"Vzz_1e21_V_per_m2": 3.09, "asymmetry": 0.2, "isotope": "67Zn", "quadrupole_coupling_size_MHz": 9.11, "highest_NQR_line_MHz": 2.71}, "Zn2": {"Vzz_1e21_V_per_m2": -2.95, "asymmetry": 0.05, "isotope": "67Zn", "quadrupole_coupling_size_MHz": 8.72, "highest_NQR_line_MHz": 2.61}}}, "ground_state": {"method": "r²SCAN", "program": "dft", "energy_above_hull_meV_per_atom": 10, "magnetic_order": "none"}, "notes_on_the_results": {"notes": ["By Löwdin's projections in the DFT code, Pt's d orbitals hold 9.37 electrons, and dxy + dx²−y² − (dxz + dyz)/2 − dz² is +0.01, with z along the axis of Vzz. These counts move charge from anions to cations, so they compare only between sites with like neighbours, and to about 0.03 electron. A positive imbalance makes Vzz more positive, but uneven p orbitals, which aren't counted, often outweigh it.", "The gradient at Pt is what is left of large parts that cancel.", "At Cu1, Cu2, Zn1 and Zn2, a coarser mesh of k-points may change the gradient by up to a quarter, or by 0.04 × 10²¹ V/m² where it is small.", "Where the asymmetry is near 1, Vzz's sign and axis say little."]}, "run_times": {"this_property": ["r²SCAN single point with electric field gradients (9 atoms, 3,388 k-points): 27 s on 16 vCPUs (Intel Xeon).", "r²SCAN single point with electric field gradients on a coarser k-mesh as a check (9 atoms, 1,600 k-points): 1.7 min on 4 vCPUs (Intel Xeon).", "r²SCAN single point (9 atoms, 768 k-points): 21 s on 16 vCPUs (AMD EPYC).", "Together these used 20 vCPU-minutes."]}}